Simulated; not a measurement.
{"formula": "C26H32N2O2", "space_group": "P1", "property": "electric field gradients and quadrupole couplings", "method": {"name": "r²SCAN+rVV10", "program": "dft", "known_error": "In our tests on 74 crystals, 83 quadrupole couplings of various elements lay typically 10% from the measured ones, and within 25% four times in five, though small ones can be far off."}, "notes": ["The gradients are for atoms at rest. Vzz is the tensor's principal value of largest size. A coupling is the size of eQVzz/h, for the isotope's tabulated quadrupole moment Q (Stone, IAEA, INDC(NDS)-0833, 2021). A site's number counts its element's sites in the structure's order.", "Our tests had no ²H, and no ¹⁴N in a molecule. Where water or a CH₃, NH₃ or NH₄ group turns, a measured coupling is an average, and can be far smaller.", "The remaining notes are on the crystal's structure and ground state.", "In a crystal of molecules, the gap in r²SCAN+rVV10 was typically 35 to 45% narrower than by G₀W₀ in our tests."], "caution": "Some of these results are doubtful; see the notes after them.", "values": {"sites": {"C1": {"Vzz_1e21_V_per_m2": -3.01, "asymmetry": 0.3}, "C2": {"Vzz_1e21_V_per_m2": 0.46, "asymmetry": 0.21}, "C3": {"Vzz_1e21_V_per_m2": 0.41, "asymmetry": 0.3}, "C4": {"Vzz_1e21_V_per_m2": 2.81, "asymmetry": 0.13}, "C5": {"Vzz_1e21_V_per_m2": -0.51, "asymmetry": 0.62}, "C6": {"Vzz_1e21_V_per_m2": 2.94, "asymmetry": 0.51}, "C7": {"Vzz_1e21_V_per_m2": -0.69, "asymmetry": 0.41}, "C8": {"Vzz_1e21_V_per_m2": 4.61, "asymmetry": 0.1}, "C9": {"Vzz_1e21_V_per_m2": 4.56, "asymmetry": 0.04}, "C10": {"Vzz_1e21_V_per_m2": 0.54, "asymmetry": 0.51}, "C11": {"Vzz_1e21_V_per_m2": 2.93, "asymmetry": 0.48}, "C12": {"Vzz_1e21_V_per_m2": -0.4, "asymmetry": 0.85}, "C13": {"Vzz_1e21_V_per_m2": 2.83, "asymmetry": 0.17}, "C14": {"Vzz_1e21_V_per_m2": -0.44, "asymmetry": 0.52}, "C15": {"Vzz_1e21_V_per_m2": -3.06, "asymmetry": 0.29}, "C16": {"Vzz_1e21_V_per_m2": 3.3, "asymmetry": 0.33}, "C17": {"Vzz_1e21_V_per_m2": 1.94, "asymmetry": 0.12}, "C18": {"Vzz_1e21_V_per_m2": 1.64, "asymmetry": 0.56}, "C19": {"Vzz_1e21_V_per_m2": 2.93, "asymmetry": 0.49}, "C20": {"Vzz_1e21_V_per_m2": 0.55, "asymmetry": 0.11}, "C21": {"Vzz_1e21_V_per_m2": 2.65, "asymmetry": 0.23}, "C22": {"Vzz_1e21_V_per_m2": 2.61, "asymmetry": 0.23}, "C23": {"Vzz_1e21_V_per_m2": 2.93, "asymmetry": 0.5}, "C24": {"Vzz_1e21_V_per_m2": 1.78, "asymmetry": 0.53}, "C25": {"Vzz_1e21_V_per_m2": 1.97, "asymmetry": 0.15}, "C26": {"Vzz_1e21_V_per_m2": 3.28, "asymmetry": 0.33}, "H1": {"Vzz_1e21_V_per_m2": 2.84, "asymmetry": 0.1, "isotope": "2H", "quadrupole_coupling_size_MHz": 0.197, "highest_NQR_line_MHz": 0.152}, "H2": {"Vzz_1e21_V_per_m2": 2.82, "asymmetry": 0.02, "isotope": "2H", "quadrupole_coupling_size_MHz": 0.195, "highest_NQR_line_MHz": 0.147}, "H3": {"Vzz_1e21_V_per_m2": 2.85, "asymmetry": 0.03, "isotope": "2H", "quadrupole_coupling_size_MHz": 0.197, "highest_NQR_line_MHz": 0.149}, "H4": {"Vzz_1e21_V_per_m2": 2.65, "asymmetry": 0.02, "isotope": "2H", "quadrupole_coupling_size_MHz": 0.183, "highest_NQR_line_MHz": 0.138}, "H5": {"Vzz_1e21_V_per_m2": 2.77, "asymmetry": 0.04, "isotope": "2H", "quadrupole_coupling_size_MHz": 0.191, "highest_NQR_line_MHz": 0.145}, "H6": {"Vzz_1e21_V_per_m2": 2.57, "asymmetry": 0.07, "isotope": "2H", "quadrupole_coupling_size_MHz": 0.178, "highest_NQR_line_MHz": 0.137}, "H7": {"Vzz_1e21_V_per_m2": 2.91, "asymmetry": 0.07, "isotope": "2H", "quadrupole_coupling_size_MHz": 0.201, "highest_NQR_line_MHz": 0.154}, "H8": {"Vzz_1e21_V_per_m2": 2.83, "asymmetry": 0.07, "isotope": "2H", "quadrupole_coupling_size_MHz": 0.195, "highest_NQR_line_MHz": 0.15}, "H9": {"Vzz_1e21_V_per_m2": 2.71, "asymmetry": 0.03, "isotope": "2H", "quadrupole_coupling_size_MHz": 0.188, "highest_NQR_line_MHz": 0.142}, "H10": {"Vzz_1e21_V_per_m2": 2.83, "asymmetry": 0.02, "isotope": "2H", "quadrupole_coupling_size_MHz": 0.196, "highest_NQR_line_MHz": 0.148}, "H11": {"Vzz_1e21_V_per_m2": 2.78, "asymmetry": 0.03, "isotope": "2H", "quadrupole_coupling_size_MHz": 0.192, "highest_NQR_line_MHz": 0.146}, "H12": {"Vzz_1e21_V_per_m2": 2.74, "asymmetry": 0.02, "isotope": "2H", "quadrupole_coupling_size_MHz": 0.189, "highest_NQR_line_MHz": 0.143}, "H13": {"Vzz_1e21_V_per_m2": 2.68, "asymmetry": 0.08, "isotope": "2H", "quadrupole_coupling_size_MHz": 0.185, "highest_NQR_line_MHz": 0.143}, "H14": {"Vzz_1e21_V_per_m2": 2.64, "asymmetry": 0.07, "isotope": "2H", "quadrupole_coupling_size_MHz": 0.183, "highest_NQR_line_MHz": 0.14}, "H15": {"Vzz_1e21_V_per_m2": 2.81, "asymmetry": 0.07, "isotope": "2H", "quadrupole_coupling_size_MHz": 0.194, "highest_NQR_line_MHz": 0.149}, "H16": {"Vzz_1e21_V_per_m2": 2.9, "asymmetry": 0.07, "isotope": "2H", "quadrupole_coupling_size_MHz": 0.2, "highest_NQR_line_MHz": 0.154}, "H17": {"Vzz_1e21_V_per_m2": 2.62, "asymmetry": 0.08, "isotope": "2H", "quadrupole_coupling_size_MHz": 0.181, "highest_NQR_line_MHz": 0.139}, "H18": {"Vzz_1e21_V_per_m2": 2.7, "asymmetry": 0.03, "isotope": "2H", "quadrupole_coupling_size_MHz": 0.186, "highest_NQR_line_MHz": 0.141}, "H19": {"Vzz_1e21_V_per_m2": 2.83, "asymmetry": 0.02, "isotope": "2H", "quadrupole_coupling_size_MHz": 0.195, "highest_NQR_line_MHz": 0.148}, "H20": {"Vzz_1e21_V_per_m2": 2.66, "asymmetry": 0.0, "isotope": "2H", "quadrupole_coupling_size_MHz": 0.184, "highest_NQR_line_MHz": 0.138}, "H21": {"Vzz_1e21_V_per_m2": 2.72, "asymmetry": 0.03, "isotope": "2H", "quadrupole_coupling_size_MHz": 0.188, "highest_NQR_line_MHz": 0.143}, "H22": {"Vzz_1e21_V_per_m2": 2.83, "asymmetry": 0.09, "isotope": "2H", "quadrupole_coupling_size_MHz": 0.196, "highest_NQR_line_MHz": 0.151}, "H23": {"Vzz_1e21_V_per_m2": 2.87, "asymmetry": 0.06, "isotope": "2H", "quadrupole_coupling_size_MHz": 0.198, "highest_NQR_line_MHz": 0.152}, "H24": {"Vzz_1e21_V_per_m2": 2.8, "asymmetry": 0.07, "isotope": "2H", "quadrupole_coupling_size_MHz": 0.194, "highest_NQR_line_MHz": 0.149}, "H25": {"Vzz_1e21_V_per_m2": 2.82, "asymmetry": 0.02, "isotope": "2H", "quadrupole_coupling_size_MHz": 0.195, "highest_NQR_line_MHz": 0.147}, "H26": {"Vzz_1e21_V_per_m2": 2.82, "asymmetry": 0.03, "isotope": "2H", "quadrupole_coupling_size_MHz": 0.195, "highest_NQR_line_MHz": 0.148}, "H27": {"Vzz_1e21_V_per_m2": 2.8, "asymmetry": 0.02, "isotope": "2H", "quadrupole_coupling_size_MHz": 0.193, "highest_NQR_line_MHz": 0.146}, "H28": {"Vzz_1e21_V_per_m2": 2.82, "asymmetry": 0.08, "isotope": "2H", "quadrupole_coupling_size_MHz": 0.195, "highest_NQR_line_MHz": 0.15}, "H29": {"Vzz_1e21_V_per_m2": 2.82, "asymmetry": 0.03, "isotope": "2H", "quadrupole_coupling_size_MHz": 0.195, "highest_NQR_line_MHz": 0.147}, "H30": {"Vzz_1e21_V_per_m2": 2.84, "asymmetry": 0.02, "isotope": "2H", "quadrupole_coupling_size_MHz": 0.196, "highest_NQR_line_MHz": 0.148}, "H31": {"Vzz_1e21_V_per_m2": 2.79, "asymmetry": 0.03, "isotope": "2H", "quadrupole_coupling_size_MHz": 0.192, "highest_NQR_line_MHz": 0.146}, "H32": {"Vzz_1e21_V_per_m2": 2.92, "asymmetry": 0.07, "isotope": "2H", "quadrupole_coupling_size_MHz": 0.201, "highest_NQR_line_MHz": 0.155}, "O1": {"Vzz_1e21_V_per_m2": 17.1, "asymmetry": 0.7, "isotope": "17O", "quadrupole_coupling_size_MHz": 10.6, "highest_NQR_line_MHz": 2.95}, "O2": {"Vzz_1e21_V_per_m2": 17.4, "asymmetry": 0.62, "isotope": "17O", "quadrupole_coupling_size_MHz": 10.8, "highest_NQR_line_MHz": 3.04}, "N1": {"Vzz_1e21_V_per_m2": -9.78, "asymmetry": 0.32, "Vzz_axis": "at 58° to its shortest bond (to C)", "isotope": "14N", "quadrupole_coupling_size_MHz": 4.84, "highest_NQR_line_MHz": 4.02}, "N2": {"Vzz_1e21_V_per_m2": -9.69, "asymmetry": 0.31, "Vzz_axis": "at 58° to its shortest bond (to C)", "isotope": "14N", "quadrupole_coupling_size_MHz": 4.79, "highest_NQR_line_MHz": 3.97}}}, "structure": {"cell": {"a": 6.195, "b": 9.461, "c": 10.017, "alpha": 67.52, "beta": 86.14, "gamma": 83.86}, "sites": [["C", "1a", 0, 0, 0], ["C", "1a", -0.0468, 0.9475, 0.5575], ["C", "1a", 0.0287, 0.6672, 0.4465], ["C", "1a", 0.173, 0.6838, 0.9741], ["C", "1a", 0.1333, 0.8185, 0.3934], ["C", "1a", 0.2201, 0.5691, 0.9194], ["C", "1a", 0.1632, 0.872, 0.5165], ["C", "1a", 0.2852, 0.1541, 0.8764], ["C", "1a", 0.3443, 0.8004, 0.3137], ["C", "1a", 0.4113, 0.1317, 0.642], ["C", "1a", 0.3708, 0.372, 0.2705], ["C", "1a", 0.4787, 0.1525, 0.7763], ["C", "1a", 0.4273, 0.2509, 0.2257], ["C", "1a", 0.5875, 0.301, 0.7404], ["C", "1a", 0.6176, 0.9607, 0.1733], ["C", "1a", 0.645, 0.2192, 0.1899], ["C", "1a", 0.7027, 0.8497, 0.1199], ["C", "1a", 0.7223, 0.0963, 0.1375], ["C", "1a", 0.7184, 0.4325, 0.2505], ["C", "1a", 0.8012, 0.3045, 0.6553], ["C", "1a", 0.8071, 0.6985, 0.9074], ["C", "1a", 0.792, 0.3146, 0.2049], ["C", "1a", 0.8716, 0.5853, 0.8534], ["C", "1a", 0.8911, 0.867, 0.0326], ["C", "1a", 0.9118, 0.1125, 0.0502], ["C", "1a", 0.9599, 0.7503, 0.9707], ["H", "1a", -0.0126, 0.219, 0.017], ["H", "1a", -0.0282, 0.9741, 0.6527], ["H", "1a", 0.0028, 0.6325, 0.3569], ["H", "1a", 0.0275, 0.9068, 0.3142], ["H", "1a", 0.1322, 0.5759, 0.5242], ["H", "1a", 0.1691, 0.2526, 0.8233], ["H", "1a", 0.2992, 0.7182, 0.0219], ["H", "1a", 0.2021, 0.3967, 0.2984], ["H", "1a", 0.2255, 0.7735, 0.6104], ["H", "1a", 0.3375, 0.0239, 0.6716], ["H", "1a", 0.2922, 0.2253, 0.5826], ["H", "1a", 0.2866, 0.9542, 0.4837], ["H", "1a", 0.312, 0.7663, 0.2247], ["H", "1a", 0.3364, 0.1637, 0.9751], ["H", "1a", 0.3842, 0.5135, 0.925], ["H", "1a", 0.3036, 0.1821, 0.2186], ["H", "1a", 0.4611, 0.712, 0.3837], ["H", "1a", 0.4744, 0.3993, 0.6806], ["H", "1a", 0.5498, 0.1305, 0.5691], ["H", "1a", 0.5953, 0.0561, 0.835], ["H", "1a", 0.6171, 0.3127, 0.8423], ["H", "1a", 0.6227, 0.7454, 0.1477], ["H", "1a", 0.6404, 0.749, 0.8975], ["H", "1a", 0.7546, 0.5457, 0.8023], ["H", "1a", 0.7755, 0.3166, 0.5446], ["H", "1a", 0.8906, 0.3997, 0.6503], ["H", "1a", 0.9045, 0.1983, 0.7061], ["H", "1a", 0.833, 0.5065, 0.2615], ["H", "1a", 0.8196, 0.874, 0.5813], ["H", "1a", 0.8712, 0.6761, 0.4999], ["H", "1a", 0.9038, 0.055, 0.4687], ["H", "1a", 0.9637, 0.2973, 0.1818], ["O", "1a", 0.1826, 0.0142, 0.915], ["O", "1a", 0.4359, 0.9452, 0.2585], ["N", "1a", 0.0741, 0.5189, 0.8595], ["N", "1a", 0.5108, 0.4637, 0.2831]], "relaxed_in": "r²SCAN+rVV10", "starting_structure": "a measured one from the Crystallography Open Database"}, "ground_state": {"method": "r²SCAN+rVV10", "program": "dft", "energy_above_hull_meV_per_atom": 152, "magnetic_order": "none"}, "notes_on_the_results": {"notes": ["By Löwdin's projections, N1's p orbital along the axis of Vzz holds 1.62 electrons, and the two across it 1.14 each on average; N2's p orbital along the axis of Vzz holds 1.62 electrons, and the two across it 1.14 each on average. These counts move charge from anions to cations, so they compare only between sites with like neighbours, and to about 0.03 electron. In our tests such counts followed large changes of a gradient, but not always those of about 10%.", "Where the asymmetry is near 1, Vzz's sign and axis say little.", "The remaining notes are on the crystal's structure and ground state.", "The crystal's relaxation moved far from the starting structure.", "Its volume ends 7% smaller than in the measured structure from which it began. The calculation leaves out thermal and zero-point expansion."]}, "run_times": {"this_property": ["r²SCAN+rVV10 single point with electric field gradients (62 atoms, 72 k-points): 35 s on 16 vCPUs (AMD EPYC).", "r²SCAN+rVV10 single point (62 atoms, 72 k-points): 58 s on 16 vCPUs (AMD EPYC).", "Together these used 25 vCPU-minutes."]}}